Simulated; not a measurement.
{"formula": "AcPdTeO6", "space_group": "P-31c", "property": "effective masses", "method": {"name": "r²SCAN without spin–orbit coupling or phonons, as the bare bands' conductivity masses, averaged over each edge's carriers at 300 K", "program": "The DFT code and BoltzTraP2 26.3.1"}, "notes": ["A carrier's mass is the harmonic mean over directions.", "The distance to the next band is the least at one k-point, among the states within 0.1 eV of the edge.", "The masses are averaged over magnetic domains.", "Spin–orbit coupling on its heavy atoms can change the masses markedly.", "The moments are held in their order, which a real crystal may have lost at 300 K. Another order, even of nearly the same energy, can halve or double a heavy mass.", "The remaining notes are on the crystal's structure and ground state.", "r²SCAN can choose the wrong magnetic order, or give one to a crystal that really has none."], "caution": "Some of these results are doubtful; see the notes after them.", "values": {"electron_mass_mₑ": 3.9, "electron_masses_by_direction_mₑ": {"in the ab plane": 3.2, "along c": 7.1}, "electron_density_of_states_mass_mₑ": 4.5, "effective_density_of_conduction_states_at_300_K_per_cm3": 2.4e+20, "distance_to_the_next_conduction_band_of_its_spin_eV": 0.0, "hole_mass_mₑ": 13, "hole_masses_by_direction_mₑ": {"in the ab plane": 18, "along c": 9.1}, "hole_density_of_states_mass_mₑ": 11, "effective_density_of_valence_states_at_300_K_per_cm3": 8.8e+20, "distance_to_the_next_valence_band_of_its_spin_eV": 0.0}, "structure": {"cell": {"a": 5.339, "c": 10.706}, "sites": [["Pd", "2c", "1/3", "2/3", 0.25], ["Ac", "2b", 0, 0, 0], ["Te", "2d", "2/3", "1/3", 0.25], ["O", "12i", 0.024, 0.3824, 0.6468]], "relaxed_in": "r²SCAN", "starting_structure": "a calculated one from the Alexandria database"}, "ground_state": {"method": "r²SCAN", "program": "dft", "energy_above_hull_meV_per_atom": 13, "magnetic_order": "antiferromagnetic"}, "notes_on_the_results": {"notes": ["The gap of these bands, 0.74 eV, is well under HSE06's, 2.12, so their edges may be other states than the real ones, or have other shapes.", "The magnetic cell is twice as large as the crystal's primitive cell. That folds the bands, so the next band can be the same one, brought from another wavevector.", "The remaining notes are on the crystal's structure and ground state.", "A distortion to a lower symmetry strains the crystal by up to 1.7% and shifts atoms by up to 0.09 Å, which is averaged out in the structure that is given.", "Without a U, the gap in r²SCAN of a compound with moments on an open d shell can be several times too narrow."], "on_the_method": {"known_error": "We have no test on magnets or on bands as narrow as its electrons' and holes', whose masses depend strongly on the functional, and whose real carriers often hop as small polarons."}}, "run_times": {"this_property": ["r²SCAN single point with band energies, 5 runs (36 atoms, 72 k-points, spin-polarised): from 52 s (bands at 36 k-points) to 3.1 min (bands at 320 k-points) on 16 vCPUs (AMD EPYC), summing to 10 min.", "BoltzTraP2, band interpolation and Boltzmann transport (36 atoms, 10 bands, 254 irreducible k-points): 4 s on 4 vCPUs (Intel Xeon).", "Together these used 2.8 vCPU-hours."]}}